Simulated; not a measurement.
{"material": "NiSb", "structure_type": "space group P6_3/mmc", "space_group": "P6_3/mmc (194)", "method": "Plane-wave PAW DFT, on a perfect, fully ordered crystal. r²SCAN, PBEsol and RPBE each relaxed it at 0 K within its space group, and searched its primitive cell for a lower electronic or magnetic state. Each keeps its own lattice. The main method is r²SCAN, whose lattice and moments any further method takes, with no such search. Spin–orbit coupling is left out unless it's named. The linearised Boltzmann equation was solved with harmonic phonons and their couplings from density-functional perturbation theory. It leaves out thermal expansion, anharmonicity, defects, and scattering by other electrons or by spins. A mean resistivity is that of the mean conductivity. A mean free path is the Fermi surface's ρλ over the resistivity, unless it's weighted by the current.", "lab_check": "This method missed its lab check. At room temperature the main method differed from the measured phonon-limited resistivities of 10 compounds by a factor of 1.6 on average (7 too low). Studies of one compound can differ by 70%. It differed from 16 less certain values, most of which include defects' resistance, by a factor of 1.9 on average (15 too low).", "conventional_cell_by_method": {"r²SCAN": {"a_A": 3.9318, "c_A": 5.1175}, "PBEsol": {"a_A": 3.9173, "c_A": 5.0678}, "RPBE": {"a_A": 4.0095, "c_A": 5.2047}}, "primitive_cell_in_r²SCAN": {"vectors_A": [[3.9318, 0.0, 0.0], [-1.9659, 3.4051, 0.0], [0.0, 0.0, 5.1175]], "fractional_sites": [["Ni", 0.0, 0.0, 0.0], ["Ni", 0.0, 0.0, 0.5], ["Sb", 0.3333, 0.6667, 0.25], ["Sb", 0.6667, 0.3333, 0.75]]}, "by_method": {"r²SCAN": {"resistivity_uohm_cm": {"295 K": {"along a": 7.63, "along c": 9.87, "mean": 8.25}, "373 K": {"along a": 9.84, "along c": 12.7, "mean": 10.6}, "673 K": {"along a": 18.5, "along c": 23.9, "mean": 20.0}}, "at_295_K": {"mean_free_path_nm": {"along a": 13.0, "along c": 10.6}, "current_weighted_mean_free_path_nm": {"along a": 13.4, "along c": 12.5}}, "on_the_0_K_Fermi_surface": {"electron_phonon_coupling": 0.277, "transport_coupling": {"along a": 0.304, "along c": 0.342}, "log_mean_phonon_meV": 14.5, "squared_plasma_energy_eV2": {"along a": 43.2, "along c": 37.7}}}, "PBEsol": {"resistivity_uohm_cm": {"295 K": {"along a": 7.91, "along c": 10.3, "mean": 8.58}, "373 K": {"along a": 10.2, "along c": 13.3, "mean": 11.0}, "673 K": {"along a": 18.9, "along c": 24.8, "mean": 20.5}}, "at_295_K": {"mean_free_path_nm": {"along a": 11.7, "along c": 9.82}, "current_weighted_mean_free_path_nm": {"along a": 12.5, "along c": 11.9}}, "on_the_0_K_Fermi_surface": {"electron_phonon_coupling": 0.286, "transport_coupling": {"along a": 0.311, "along c": 0.347}, "log_mean_phonon_meV": 14.4, "squared_plasma_energy_eV2": {"along a": 42.7, "along c": 36.0}}}, "RPBE": {"resistivity_uohm_cm": {"295 K": {"along a": 10.0, "along c": 12.9, "mean": 10.8}, "373 K": {"along a": 12.8, "along c": 16.6, "mean": 13.9}, "673 K": {"along a": 23.5, "along c": 30.5, "mean": 25.5}}, "at_295_K": {"mean_free_path_nm": {"along a": 9.44, "along c": 7.95}, "current_weighted_mean_free_path_nm": {"along a": 10.1, "along c": 9.75}}, "on_the_0_K_Fermi_surface": {"electron_phonon_coupling": 0.321, "transport_coupling": {"along a": 0.349, "along c": 0.394}, "log_mean_phonon_meV": 13.0, "squared_plasma_energy_eV2": {"along a": 38.4, "along c": 32.9}}}, "r²SCAN with spin–orbit coupling": {"resistivity_uohm_cm": {"295 K": {"along a": 8.0, "along c": 10.3, "mean": 8.65}, "373 K": {"along a": 10.3, "along c": 13.3, "mean": 11.1}, "673 K": {"along a": 19.4, "along c": 24.9, "mean": 20.9}}, "at_295_K": {"mean_free_path_nm": {"along a": 12.5, "along c": 10.3}, "current_weighted_mean_free_path_nm": {"along a": 13.0, "along c": 12.2}}, "on_the_0_K_Fermi_surface": {"electron_phonon_coupling": 0.283, "transport_coupling": {"along a": 0.305, "along c": 0.345}, "log_mean_phonon_meV": 14.5, "squared_plasma_energy_eV2": {"along a": 41.5, "along c": 36.5}}}}, "mean_resistivity_at_295_K": {"range_across_methods_as_percent_of_their_mean": 28.0, "over_copper's_in_the_same_functional": {"r²SCAN": 4.98, "PBEsol": 5.29, "RPBE": 5.8, "r²SCAN with spin–orbit coupling": 5.21}}, "convergence_in_r²SCAN_at_295_K": {"meshes": {"electrons": [16, 16, 12], "phonons": [4, 4, 3], "scattering": [16, 16, 12]}, "compared_with": "only a scattering mesh of half the divisions", "largest_change_of_the_resistivity_along_an_axis_percent": 0.8}, "run_times": ["r²SCAN relaxation of the crystal, with a search for lower electronic states, in the DFT code (4 atoms): 109 s on 32 vCPUs (Intel Xeon).", "PBEsol relaxation of the crystal, with a search for lower electronic states, in the DFT code (4 atoms): 43 s on 32 vCPUs (AMD EPYC).", "RPBE relaxation of the crystal, with a search for lower electronic states, in the DFT code (4 atoms): 21 s on 32 vCPUs (AMD EPYC).", "r²SCAN phonons and phonon-limited resistivity, in the DFT code, 2 runs (4 atoms): 413 to 649 s each on 32 vCPUs (AMD EPYC 9755, Intel Xeon).", "PBEsol phonons and phonon-limited resistivity, in the DFT code, 2 runs (4 atoms): 399 to 559 s each on 32 vCPUs (AMD EPYC 9755, Intel Xeon).", "RPBE phonons and phonon-limited resistivity, in the DFT code, 2 runs (4 atoms): 367 to 740 s each on 32 vCPUs (AMD EPYC 9755, Intel Xeon).", "r²SCAN with spin–orbit coupling phonons and phonon-limited resistivity, in the DFT code, 2 runs (4 atoms): 1,135 to 2,428 s each on 32 vCPUs (AMD EPYC, AMD EPYC 9755)."]}